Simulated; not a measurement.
{"material": "amorphous Al₄₁Ta₃₂La₂₇ oxide", "family": "amorphous high-κ oxides", "design": {"base": "Al", "second": "Ta", "second_percent": 32, "third": "La", "third_percent": 27, "fourth": null, "fourth_percent": 0, "nitrogen": 0}, "nominal_atomic_percent": {"Al": 14.54, "La": 9.57, "O": 64.54, "Ta": 11.35}, "method": "One cell of this glass, which learned potentials quenched from the melt and DFT then relaxed. One cell's values scatter about the glass's. Springs kept the hot anions from pairing. So fast a quench leaves more disorder than a real glass has, and the composition may really crystallise or unmix. VASP then calculated the cells in r²SCAN+rVV10 at one k-point, without spin. A cell counts as relaxed if no force is over 0.15 eV/Å. A learned potential proposes how the ions follow a strain or a field, and directions in which it slides are pinned. That can leave one cell's modulus a fifth too high. The moduli are Voigt's averages, an upper bound. Neighbours are counted within 1.32 times the cation's usual distance to its three nearest anions, and their means are over the cations. The mean bond length averages each kind of bond's median. The formation energy is from the elements' crystals and molecules, whose runs had their own cutoff and k-meshes, with no correction. The electrons' responses are plain r²SCAN's. The spectrum is of independent electrons on a finer mesh, with the empty bands raised by HSE06's shift. Tauc's line is fitted where α is 30,000 to 200,000 per cm, and no gap is given where it ends well below the cells' lowest transitions. The index is at 633 nm, from ε∞ in a finite field, with that spectrum's dispersion.", "check_against_measurements": {"summary": "Against measurements on dense films and bulk glasses of oxides and oxynitrides, this method's mean error, and its root-mean-square error in a change, were: density 1% low and 5% (45 cases); Young's modulus 18% low and 21% (29 cases); index 1% high and 3% (34 cases); dielectric constant κ 3% low and 37% (76 cases); Tauc gap 13% low and 23% (31 cases, and 1 with no value). Over amorphous materials of all sorts, they were 1% high and 2% for 50 bond lengths, and 1% high and 13% for 53 coordination numbers. No formation energy or thermal conductivity was compared.", "properties": {"density": {"bar": "met", "least_change_taken_as_resolved": "12%"}, "Young's modulus": {"bar": "missed, with an error in a change of 21% (23% among films), against a bar of 11% and 64% for predicting no change", "least_change_taken_as_resolved": "26%"}, "refractive index": {"bar": "missed, with an error in a change of 4.1% among films, against a bar of 3.5% and 19% for predicting no change", "least_change_taken_as_resolved": "7%"}, "dielectric constant κ": {"bar": "missed, with an error in a change of 37% (45% among films), against a bar of 15% and 90% for predicting no change", "least_change_taken_as_resolved": "57%"}, "Tauc gap": {"bar": "missed, with an error in a change of 23%, against a bar of 9% and 39% for predicting no change", "least_change_taken_as_resolved": "26%"}, "mean bond length": {"bar": "missed, with an error in a change of 2.7% among films, against a bar of 2% and 22% for predicting no change", "least_change_taken_as_resolved": "4%"}, "mean coordination number": {"bar": "missed, with an error in a change of 13% (15% among films), against a bar of 10% and 69% for predicting no change", "least_change_taken_as_resolved": "17%"}}}, "atoms_in_the_cell": {"Al": 15, "La": 10, "O": 65, "Ta": 11}, "density_g_per_cm3": 5.532, "youngs_modulus_gpa": 77.766, "mean_coordination": 5.389, "mean_bond_length_angstrom": 2.083, "formation_energy_ev_per_atom": -3.314, "static_dielectric_constant": 13.548, "refractive_index": 1.879, "tauc_gap_ev": 5.348, "bulk_modulus_gpa": 69.563, "shear_modulus_gpa": 29.599, "electronic_dielectric_constant": 3.434, "hse06_gap_between_levels_at_gamma_ev": 5.069, "failures": [], "structure_from_the_learned_potential": {"cubic_cell_side_angstrom": 11.357, "positions_angstrom": {"Al": [[1.879, 0.875, 2.24], [6.343, 5.367, 1.19], [11.047, 10.636, 9.122], [9.694, 8.534, 7.658], [0.44, 2.219, 9.622], [7.671, 5.522, 9.427], [0.355, 9.726, 0.915], [10.537, 6.165, 5.514], [0.056, 6.992, 2.616], [9.047, 9.603, 10.292], [4.174, 10.523, 3.595], [5.626, 7.413, 7.348], [2.62, 1.54, 4.985], [7.319, 2.078, 4.761], [8.006, 3.53, 7.329]], "La": [[3.548, 7.642, 1.445], [2.27, 8.454, 8.473], [2.999, 5.223, 5.735], [11.01, 2.816, 5.847], [6.727, 5.597, 4.847], [10.458, 11.198, 3.855], [8.427, 7.722, 1.984], [6.143, 1.933, 9.367], [5.015, 10.567, 6.756], [6.204, 8.093, 10.379]], "O": [[7.481, 5.229, 2.561], [4.256, 3.777, 10.131], [4.635, 5.131, 3.714], [6.025, 2.377, 3.574], [7.186, 5.814, 11.064], [3.531, 6.755, 10.347], [1.302, 1.361, 3.856], [7.165, 7.727, 3.975], [9.299, 0.541, 1.903], [9.138, 5.61, 4.601], [3.108, 2.541, 2.027], [10.7, 1.873, 10.883], [4.611, 8.536, 8.269], [7.438, 0.392, 5.462], [9.449, 5.557, 9.374], [4.981, 6.264, 6.23], [3.796, 0.274, 4.879], [8.741, 8.367, 9.123], [1.799, 7.015, 2.877], [6.951, 3.351, 5.949], [5.843, 10.158, 4.023], [11.143, 3.992, 3.75], [11.314, 9.216, 8.152], [4.291, 1.19, 7.961], [2.225, 2.239, 9.602], [0.454, 5.154, 6.292], [7.151, 4.006, 8.759], [8.847, 9.582, 6.42], [2.001, 1.088, 0.44], [2.279, 7.629, 6.149], [0.036, 3.522, 8.55], [9.104, 3.437, 1.408], [3.433, 11.199, 2.144], [0.872, 9.871, 4.808], [3.371, 8.932, 3.679], [6.421, 8.63, 6.322], [5.098, 4.056, 1.282], [6.687, 6.681, 8.518], [0.476, 0.724, 8.656], [1.875, 1.825, 6.566], [8.393, 1.917, 7.837], [3.398, 3.076, 4.623], [10.911, 8.413, 1.737], [10.075, 0.687, 6.163], [8.81, 9.583, 3.564], [5.7, 7.045, 1.314], [2.018, 4.228, 11.268], [4.456, 1.152, 11.046], [3.186, 4.923, 7.939], [2.693, 10.752, 9.664], [6.776, 11.204, 8.09], [2.63, 10.504, 7.203], [7.654, 1.427, 10.972], [9.483, 4.348, 6.954], [7.961, 9.17, 0.202], [0.58, 11.013, 2.052], [4.676, 9.546, 0.196], [10.758, 10.017, 10.787], [10.169, 6.954, 7.052], [1.073, 6.067, 9.113], [2.036, 9.365, 0.45], [11.277, 7.315, 4.395], [9.3, 10.901, 8.966], [10.164, 5.922, 2.094], [8.864, 2.708, 4.148]], "Ta": [[3.21, 2.692, 0.028], [7.39, 9.383, 4.79], [9.469, 4.34, 3.088], [2.483, 0.791, 8.095], [10.853, 5.307, 8.22], [9.169, 1.773, 0.591], [3.363, 10.857, 0.082], [4.563, 3.39, 3.055], [8.516, 0.149, 7.21], [1.73, 8.334, 4.535], [2.842, 5.152, 9.723]]}}, "structure_relaxed_by_dft": {"cubic_cell_side_angstrom": 11.314, "positions_angstrom": {"Al": [[1.823, 0.901, 2.239], [6.271, 5.21, 1.134], [10.994, 10.636, 9.116], [9.713, 8.479, 7.566], [0.458, 2.268, 9.643], [7.669, 5.474, 9.336], [0.344, 9.649, 0.924], [10.448, 5.825, 5.46], [0.082, 6.84, 2.636], [9.003, 9.509, 10.218], [4.077, 10.452, 3.617], [5.587, 7.418, 7.335], [2.531, 1.518, 4.997], [7.331, 2.049, 4.671], [8.064, 3.601, 7.114]], "La": [[3.522, 7.599, 1.505], [2.265, 8.454, 8.465], [2.918, 5.174, 5.74], [10.923, 2.701, 6.063], [6.566, 5.725, 4.801], [10.367, 11.166, 3.799], [8.433, 7.649, 1.994], [6.056, 2.064, 9.307], [5.011, 10.589, 6.734], [6.11, 7.96, 10.385]], "O": [[7.405, 5.057, 2.529], [4.299, 3.8, 10.09], [4.583, 5.077, 3.652], [6.006, 2.239, 3.514], [7.124, 5.62, 10.975], [3.606, 6.785, 10.338], [1.215, 1.408, 3.849], [6.915, 7.801, 3.784], [9.136, 0.452, 1.833], [8.885, 5.819, 4.479], [3.045, 2.509, 2.1], [10.69, 1.827, 10.889], [4.642, 8.591, 8.256], [7.571, 0.354, 5.32], [9.425, 5.583, 9.305], [4.87, 6.299, 6.229], [3.673, 0.231, 4.901], [8.723, 8.325, 9.007], [1.824, 6.864, 2.898], [6.934, 3.377, 5.799], [5.759, 10.21, 4.073], [10.889, 4.355, 4.213], [11.288, 9.23, 8.126], [4.273, 1.231, 7.933], [2.244, 2.307, 9.596], [0.594, 5.108, 6.451], [7.234, 3.967, 8.581], [8.799, 9.537, 6.386], [2.018, 1.135, 0.45], [2.245, 7.618, 6.177], [11.271, 3.534, 8.56], [9.188, 3.374, 1.481], [3.363, 11.152, 2.168], [0.81, 9.801, 4.718], [3.318, 8.848, 3.672], [6.42, 8.561, 6.262], [5.005, 3.886, 1.243], [6.624, 6.621, 8.477], [0.472, 0.776, 8.662], [1.857, 1.85, 6.588], [8.771, 2.037, 7.395], [3.403, 3.013, 4.668], [10.925, 8.302, 1.771], [10.256, 0.462, 6.111], [8.807, 9.44, 3.56], [5.649, 6.88, 1.277], [2.077, 4.259, 11.292], [4.457, 1.16, 11.023], [3.188, 4.964, 7.944], [2.67, 10.738, 9.661], [6.815, 0.149, 7.916], [2.643, 10.49, 7.197], [7.598, 1.587, 10.882], [9.482, 4.549, 6.722], [7.934, 9.026, 0.177], [0.534, 11.002, 1.997], [4.68, 9.52, 0.258], [10.697, 9.941, 10.752], [10.262, 6.923, 6.977], [1.108, 6.115, 9.204], [2.03, 9.32, 0.458], [11.25, 7.134, 4.413], [9.242, 10.891, 8.93], [10.151, 5.79, 2.049], [8.911, 2.629, 4.106]], "Ta": [[3.26, 2.718, 0.109], [7.325, 9.368, 4.732], [9.3, 4.37, 3.138], [2.469, 0.803, 8.118], [10.916, 5.393, 8.222], [9.121, 1.754, 0.581], [3.359, 10.827, 0.128], [4.534, 3.295, 3.102], [8.606, 0.153, 7.104], [1.643, 8.236, 4.539], [2.902, 5.167, 9.736]]}}, "run_times": ["melt and quench on the learned potential PET-MAD-S 1.6 (with VASP's single points, to correct its pressure), 6 runs (96 to 102 atoms): 5,962 to 8,326 s each on 4 vCPUs (AMD EPYC).", "r²SCAN+rVV10 relaxation in VASP, 6 runs (96 to 102 atoms): 887 to 4,348 s each on 16 vCPUs (AMD EPYC, Intel Xeon).", "r²SCAN response to a field in VASP, 4 runs (101 to 102 atoms): 1,595 to 3,829 s each on 16 vCPUs (AMD EPYC, Intel Xeon).", "r²SCAN+rVV10 force constants in VASP, 4 runs (101 to 102 atoms): 708 to 1,120 s each on 16 vCPUs (AMD EPYC, Intel Xeon).", "r²SCAN+rVV10 elastic constants in VASP, 5 runs (96 to 102 atoms): 1,225 to 3,879 s each on 16 vCPUs (AMD EPYC).", "HSE06 levels in VASP, 4 runs (101 to 102 atoms): 298 to 463 s each on 16 vCPUs (AMD EPYC, Intel Xeon).", "r²SCAN optical spectrum in VASP, 4 runs (101 to 102 atoms): 923 to 1,079 s each on 16 vCPUs (AMD EPYC).", "r²SCAN+rVV10 elastic constants in VASP, with no result: 2,483 s on 16 vCPUs (AMD EPYC)."]}